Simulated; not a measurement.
{"formula": "LaAuSnS", "space_group": "R-3m", "property": "Mössbauer parameters", "of": {"nucleus": "119Sn"}, "method": {"name": "r²SCAN+rVV10", "program": "dft", "known_error": "In our tests its isomer shifts missed 27 measured ones by 0.12 mm/s on average, and its splittings were typically a quarter off, and too large for tin(II)."}, "notes": ["The parameters are for atoms at rest. Velocities are for the γ ray of 23.87 keV. The splitting has the sign of eQVzz, for the excited level's tabulated quadrupole moment Q of −132 mb (Stone, IAEA, INDC(NDS)-0833, 2021).", "The isomer shift is against CaSnO₃ or SnO₂, from the density at the nucleus by a straight line that is fitted to the measured shifts of 27 sites. How well it ranks similar crystals hasn't been tested.", "Spin–orbit coupling is left out, which can move the gradients at and beside Au and Sn. In our tests it moved some heavy elements' by next to nothing, and Bi's in Bi₂Se₃ by over half."], "values": {"sites": {"Sn": {"isomer_shift_mm_per_s": 2.16, "quadrupole_splitting_mm_per_s": -0.43, "Vzz_1e21_V_per_m2": 5.17, "asymmetry": 0, "Vzz_axis": "along c (towards a neighbouring Au)"}}}, "structure": {"cell": {"a": 4.611, "c": 34.774}, "sites": [["La", "6c", 0, 0, 0.1118], ["Au", "6c", 0, 0, 0.3814], ["Sn", "6c", 0, 0, 0.2995], ["S", "6c", 0, 0, 0.1966]], "relaxed_in": "r²SCAN+rVV10", "starting_structure": "a calculated one from the Alexandria database"}, "ground_state": {"method": "r²SCAN+rVV10", "program": "dft", "energy_above_hull_meV_per_atom": 124, "magnetic_order": "none"}, "notes_on_the_results": {"notes": ["By Löwdin's projections, Sn's valence shell holds 1.63 s and 2.77 p electrons, of which the p orbital along the axis of Vzz holds 0.91 electrons, and the two across it 0.93 each on average. These counts move charge from anions to cations, so they compare only between sites with like neighbours, and to about 0.03 electron. In our tests an imbalance of under 0.2 electron followed the gradient poorly. In a few test crystals an s electron was worth about +3.6 mm/s of shift, and a p electron −0.4.", "The remaining notes are on the crystal's structure and ground state.", "Spin–orbit coupling takes the ground state's density of states at the Fermi level from 0.25 to 0.30 per eV per atom."]}, "run_times": {"this_property": ["r²SCAN+rVV10 single point with electric field gradients, 2 runs (8 atoms): 8 s (968 k-points) and 15 s (2,700 k-points) on 16 vCPUs (AMD EPYC).", "r²SCAN+rVV10 single point (8 atoms, 512 k-points): 49 s on 4 vCPUs (Intel Xeon).", "Together these used 9.4 vCPU-minutes."]}}